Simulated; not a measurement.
{"series": "Loss of X from AlCl2X as a radical, in the gas", "what_changes": "the ligand X", "about": "These values are gathered from the members' own records, and the series may have further members that aren't given here. A pair of members is compared in the methods that have both. The methods disagree on it if two put it in opposite orders, each by more than any stated margin, and it's otherwise too close to tell if one is within that margin. Signs are counted likewise. A percentage is null where the mean size is within the margin. Agreement between methods doesn't show that they're right.", "quantities": [{"quantity": "the reaction's enthalpy at 298 K, in kJ/mol", "methods_and_checks": ["Single points, in Gaussian bases, on PBE0-D3(BJ) structures, with shared vibrational and spin–orbit terms. CCSD(T) is in a triple-zeta basis, with MP2's correction to quadruple zeta. A member may never have been made. The check that follows covers only the members that are marked as within it. On 36 measured main-group bond enthalpies (nearly all to H, halogens or alkyls, and none of them to Ga or In), ωB97M-V is off by a mean of 10 kJ/mol (3.1%), and passes the marks that were set beforehand."], "members": [{"member": "AlCpCl2 (X = Cp)", "ωB97M-V": 347.5, "PBE0-D3(BJ)": 331.5, "r²SCAN-D4": 319.6, "ωB97M(2)": 342.3, "CCSD(T)": 334.7}, {"member": "Al(allyl)Cl2 (X = allyl, allyl)", "note": "The DFT code warned of allyl in CCSD(T) (reference not lowest), so that method's value is less sure.", "ωB97M-V": 287.1, "PBE0-D3(BJ)": 264.8, "r²SCAN-D4": 251.0, "ωB97M(2)": 282.7, "CCSD(T)": 277.8}, {"member": "AlHCl2 (X = H)", "ωB97M-V": 357.0, "PBE0-D3(BJ)": 331.1, "r²SCAN-D4": 334.4, "ωB97M(2)": 351.6, "CCSD(T)": 353.7}, {"member": "AlMeCl2 (X = Me)", "ωB97M-V": 359.0, "PBE0-D3(BJ)": 336.8, "r²SCAN-D4": 323.3, "ωB97M(2)": 353.5, "CCSD(T)": 348.4}, {"member": "AlEtCl2 (X = Et)", "ωB97M-V": 334.4, "PBE0-D3(BJ)": 310.8, "r²SCAN-D4": 296.3, "ωB97M(2)": 330.8, "CCSD(T)": 327.1}, {"member": "Al(nPr)Cl2 (X = nPr, propyl)", "ωB97M-V": 339.9, "PBE0-D3(BJ)": 316.3, "r²SCAN-D4": 301.6, "ωB97M(2)": 335.8, "CCSD(T)": 331.8}, {"member": "Al(iPr)Cl2 (X = iPr, isopropyl)", "ωB97M-V": 313.7, "PBE0-D3(BJ)": 288.3, "r²SCAN-D4": 273.1, "ωB97M(2)": 311.7, "CCSD(T)": 309.0}, {"member": "Al(nBu)Cl2 (X = nBu, butyl)", "ωB97M-V": 345.9, "PBE0-D3(BJ)": 323.0, "r²SCAN-D4": 307.0, "ωB97M(2)": 340.0, "CCSD(T)": 335.4}, {"member": "Al(iBu)Cl2 (X = iBu, isobutyl)", "ωB97M-V": 343.1, "PBE0-D3(BJ)": 319.3, "r²SCAN-D4": 304.9, "ωB97M(2)": 338.8, "CCSD(T)": 334.6}, {"member": "Al(tBu)Cl2 (X = tBu, tert-butyl)", "ωB97M-V": 301.8, "PBE0-D3(BJ)": 274.0, "r²SCAN-D4": 258.9, "ωB97M(2)": 301.0, "CCSD(T)": 298.5}, {"member": "Al(CH2tBu)Cl2 (X = CH2tBu, neopentyl)", "ωB97M-V": 346.3, "PBE0-D3(BJ)": 322.1, "r²SCAN-D4": 306.9, "ωB97M(2)": 340.7, "CCSD(T)": 335.7}, {"member": "Al(CH2SiMe3)Cl2 (X = CH2SiMe3, trimethylsilylmethyl)", "ωB97M-V": 367.7, "PBE0-D3(BJ)": 346.5, "r²SCAN-D4": 332.0, "ωB97M(2)": 362.1, "CCSD(T)": 357.1}, {"member": "Al(CH2Ph)Cl2 (X = CH2Ph, benzyl)", "ωB97M-V": 300.6, "PBE0-D3(BJ)": 278.0, "r²SCAN-D4": 263.5, "ωB97M(2)": 298.1, "CCSD(T)": 293.4}, {"member": "Al(CF3)Cl2 (X = CF3, trifluoromethyl)", "ωB97M-V": 327.9, "PBE0-D3(BJ)": 293.7, "r²SCAN-D4": 287.9, "ωB97M(2)": 319.2, "CCSD(T)": 318.1}, {"member": "Al(vinyl)Cl2 (X = vinyl, vinyl)", "ωB97M-V": 390.9, "PBE0-D3(BJ)": 367.1, "r²SCAN-D4": 353.8, "ωB97M(2)": 387.8, "CCSD(T)": 383.7}, {"member": "AlPhCl2 (X = Ph)", "ωB97M-V": 401.8, "PBE0-D3(BJ)": 376.9, "r²SCAN-D4": 361.8, "ωB97M(2)": 399.5, "CCSD(T)": 394.5}, {"member": "Al(SiH3)Cl2 (X = SiH3, silyl)", "ωB97M-V": 299.7, "PBE0-D3(BJ)": 284.7, "r²SCAN-D4": 271.6, "ωB97M(2)": 293.6, "CCSD(T)": 294.9}, {"member": "Al(SiMe3)Cl2 (X = SiMe3, trimethylsilyl)", "ωB97M-V": 307.3, "PBE0-D3(BJ)": 289.0, "r²SCAN-D4": 274.9, "ωB97M(2)": 300.2, "CCSD(T)": 301.0}, {"member": "Al(SiCl3)Cl2 (X = SiCl3, trichlorosilyl)", "ωB97M-V": 295.8, "PBE0-D3(BJ)": 278.5, "r²SCAN-D4": 264.0, "ωB97M(2)": 291.2, "CCSD(T)": 293.9}, {"member": "Al(GeH3)Cl2 (X = GeH3, germyl)", "ωB97M-V": 287.8, "PBE0-D3(BJ)": 279.1, "r²SCAN-D4": 269.3, "ωB97M(2)": 288.7, "CCSD(T)": 290.8}, {"member": "AlFCl2 (X = F)", "ωB97M-V": 641.7, "PBE0-D3(BJ)": 612.9, "r²SCAN-D4": 626.3, "ωB97M(2)": 634.7, "CCSD(T)": 644.3}, {"member": "AlCl3 (X = Cl)", "ωB97M-V": 487.8, "PBE0-D3(BJ)": 468.3, "r²SCAN-D4": 473.1, "ωB97M(2)": 479.1, "CCSD(T)": 479.2}, {"member": "AlCl2Br (X = Br)", "ωB97M-V": 410.2, "PBE0-D3(BJ)": 401.5, "r²SCAN-D4": 405.5, "ωB97M(2)": 412.4, "CCSD(T)": 413.9}, {"member": "AlCl2(NCO) (X = NCO, isocyanato)", "ωB97M-V": 505.0, "PBE0-D3(BJ)": 487.3, "r²SCAN-D4": 483.6, "ωB97M(2)": 503.8, "CCSD(T)": 502.0}, {"member": "AlCl2(NH2) (X = NH2, amido)", "ωB97M-V": 454.7, "PBE0-D3(BJ)": 428.6, "r²SCAN-D4": 424.3, "ωB97M(2)": 450.9, "CCSD(T)": 448.4}, {"member": "AlCl2(NHMe) (X = NHMe, methylamido)", "ωB97M-V": 420.6, "PBE0-D3(BJ)": 394.2, "r²SCAN-D4": 387.2, "ωB97M(2)": 419.3, "CCSD(T)": 419.3}, {"member": "AlCl2(NHEt) (X = NHEt, ethylamido)", "ωB97M-V": 421.8, "PBE0-D3(BJ)": 395.7, "r²SCAN-D4": 388.7, "ωB97M(2)": 420.9, "CCSD(T)": 421.3}, {"member": "AlCl2(NHiPr) (X = NHiPr, isopropylamido)", "ωB97M-V": 426.7, "PBE0-D3(BJ)": 400.6, "r²SCAN-D4": 393.7, "ωB97M(2)": 425.5, "CCSD(T)": 425.3}, {"member": "AlCl2(NHtBu) (X = NHtBu, tert-butylamido)", "ωB97M-V": 424.2, "PBE0-D3(BJ)": 397.4, "r²SCAN-D4": 390.4, "ωB97M(2)": 422.1, "CCSD(T)": 421.3}, {"member": "AlCl2(NMe2) (X = NMe2, dimethylamido)", "ωB97M-V": 394.7, "PBE0-D3(BJ)": 368.1, "r²SCAN-D4": 359.4, "ωB97M(2)": 394.9, "CCSD(T)": 395.9}, {"member": "AlCl2(NEtMe) (X = NEtMe, ethylmethylamido)", "ωB97M-V": 391.8, "PBE0-D3(BJ)": 365.5, "r²SCAN-D4": 356.3, "ωB97M(2)": 392.1, "CCSD(T)": 393.7}, {"member": "AlCl2(NEt2) (X = NEt2, diethylamido)", "ωB97M-V": 389.3, "PBE0-D3(BJ)": 363.0, "r²SCAN-D4": 353.5, "ωB97M(2)": 389.8, "CCSD(T)": 391.7}, {"member": "AlCl2(NiPr2) (X = NiPr2, diisopropylamido)", "ωB97M-V": 389.0, "PBE0-D3(BJ)": 361.9, "r²SCAN-D4": 350.5, "ωB97M(2)": 386.8, "CCSD(T)": 387.0}, {"member": "AlCl2(NC4H8) (X = NC4H8, pyrrolidino)", "ωB97M-V": 388.6, "PBE0-D3(BJ)": 361.3, "r²SCAN-D4": 352.1, "ωB97M(2)": 389.2, "CCSD(T)": 390.1}, {"member": "AlCl2(NSi2H6) (X = NSi2H6, disilylamido)", "ωB97M-V": 471.7, "PBE0-D3(BJ)": 445.0, "r²SCAN-D4": 435.0, "ωB97M(2)": 471.9, "CCSD(T)": 473.7}, {"member": "AlCl2(hmds) (X = hmds, bis(trimethylsilyl)amido)", "ωB97M-V": 479.3, "PBE0-D3(BJ)": 454.8, "r²SCAN-D4": 442.1, "ωB97M(2)": 474.8, "CCSD(T)": 474.6}, {"member": "AlCl2(OH) (X = OH, hydroxo)", "ωB97M-V": 532.4, "PBE0-D3(BJ)": 504.8, "r²SCAN-D4": 509.7, "ωB97M(2)": 529.1, "CCSD(T)": 532.1}, {"member": "AlCl2(OMe) (X = OMe, methoxo)", "ωB97M-V": 469.3, "PBE0-D3(BJ)": 438.7, "r²SCAN-D4": 438.8, "ωB97M(2)": 469.2, "CCSD(T)": 476.7}, {"member": "AlCl2(OEt) (X = OEt, ethoxo)", "ωB97M-V": 470.7, "PBE0-D3(BJ)": 440.0, "r²SCAN-D4": 440.0, "ωB97M(2)": 471.3, "CCSD(T)": 479.2}, {"member": "AlCl2(OiPr) (X = OiPr, isopropoxo)", "ωB97M-V": 480.1, "PBE0-D3(BJ)": 449.6, "r²SCAN-D4": 448.8, "ωB97M(2)": 478.5, "CCSD(T)": 485.2}, {"member": "AlCl2(OtBu) (X = OtBu, tert-butoxo)", "ωB97M-V": 482.9, "PBE0-D3(BJ)": 452.0, "r²SCAN-D4": 451.1, "ωB97M(2)": 481.2, "CCSD(T)": 487.6}, {"member": "AlCl2(OCH2CF3) (X = OCH2CF3, 2,2,2-trifluoroethoxo)", "ωB97M-V": 493.2, "PBE0-D3(BJ)": 458.7, "r²SCAN-D4": 463.2, "ωB97M(2)": 490.3, "CCSD(T)": 497.7}, {"member": "AlCl2(OPh) (X = OPh, phenoxo)", "ωB97M-V": 404.4, "PBE0-D3(BJ)": 378.1, "r²SCAN-D4": 374.0, "ωB97M(2)": 401.6, "CCSD(T)": 404.5}, {"member": "AlCl2(OSiH3) (X = OSiH3, siloxo)", "ωB97M-V": 552.8, "PBE0-D3(BJ)": 523.2, "r²SCAN-D4": 523.1, "ωB97M(2)": 552.6, "CCSD(T)": 561.1}, {"member": "AlCl2(OSiMe3) (X = OSiMe3, trimethylsiloxo)", "ωB97M-V": 556.3, "PBE0-D3(BJ)": 526.6, "r²SCAN-D4": 525.3, "ωB97M(2)": 555.4, "CCSD(T)": 563.2}, {"member": "AlCl2(SH) (X = SH, sulfanyl)", "ωB97M-V": 395.9, "PBE0-D3(BJ)": 379.6, "r²SCAN-D4": 377.5, "ωB97M(2)": 390.3, "CCSD(T)": 388.7}, {"member": "AlCl2(SMe) (X = SMe, methanethiolato)", "ωB97M-V": 371.1, "PBE0-D3(BJ)": 353.7, "r²SCAN-D4": 350.5, "ωB97M(2)": 366.9, "CCSD(T)": 366.7}, {"member": "AlCl2(StBu) (X = StBu, tert-butanethiolato)", "ωB97M-V": 377.9, "PBE0-D3(BJ)": 361.1, "r²SCAN-D4": 356.9, "ωB97M(2)": 373.1, "CCSD(T)": 372.4}, {"member": "AlCl2(O2CH) (X = O2CH, formato)", "note": "CCSD(T) is unsure for O2CH, whose T1 diagnostic is 0.050. The DFT code warned of O2CH in CCSD(T) (other roots, reference not lowest), so that method's value is less sure.", "ωB97M-V": 577.5, "PBE0-D3(BJ)": 535.6, "r²SCAN-D4": 521.7, "ωB97M(2)": 569.7, "CCSD(T)": 578.3}, {"member": "AlCl2(OAc) (X = OAc, acetato)", "note": "The DFT code warned of OAc in CCSD(T) (other roots, reference not lowest), so that method's value is less sure.", "ωB97M-V": 587.1, "PBE0-D3(BJ)": 546.6, "r²SCAN-D4": 535.0, "ωB97M(2)": 576.5, "CCSD(T)": 582.8}, {"member": "AlCl2(acac) (X = acac, acetylacetonato)", "ωB97M-V": 590.9, "PBE0-D3(BJ)": 569.2, "r²SCAN-D4": 572.5, "ωB97M(2)": 586.0, "CCSD(T)": 586.2}, {"member": "AlCl2(hfac) (X = hfac, hexafluoroacetylacetonato)", "ωB97M-V": 577.7, "PBE0-D3(BJ)": 558.2, "r²SCAN-D4": 562.2, "ωB97M(2)": 573.4, "CCSD(T)": 574.2}, {"member": "AlCl2(Me-amd) (X = Me-amd, N,N'-dimethylacetamidinato)", "note": "The DFT code warned of Me-amd in CCSD(T) (reference not lowest), so that method's value is less sure.", "ωB97M-V": 521.0, "PBE0-D3(BJ)": 498.4, "r²SCAN-D4": 489.0, "ωB97M(2)": 520.6, "CCSD(T)": 518.5}, {"member": "AlCl2(iPr-amd) (X = iPr-amd, N,N'-diisopropylacetamidinato)", "ωB97M-V": 535.0, "PBE0-D3(BJ)": 512.6, "r²SCAN-D4": 501.8, "ωB97M(2)": 532.1, "CCSD(T)": 529.8}, {"member": "AlCl2(dmae) (X = dmae, 2-dimethylaminoethoxo)", "ωB97M-V": 603.3, "PBE0-D3(BJ)": 561.9, "r²SCAN-D4": 546.9, "ωB97M(2)": 603.2, "CCSD(T)": 613.6}, {"member": "AlCl2(dmp) (X = dmp, 3-dimethylaminopropyl)", "ωB97M-V": 476.2, "PBE0-D3(BJ)": 449.9, "r²SCAN-D4": 434.9, "ωB97M(2)": 474.3, "CCSD(T)": 470.8}], "agreement": {"margin": 4.0, "all methods": {"on_each_member's_sign": {"agree": 56, "disagree": 0}, "on_each_pair's_order": {"agree": 1435, "disagree": 32, "too_close_to_tell": 73}}, "PBE0-D3(BJ) against ωB97M-V": {"on_each_member's_sign": {"agree": 56, "disagree": 0}, "on_each_pair's_order": {"agree": 1474, "disagree": 8, "too_close_to_tell": 58}, "mean_difference": -24.9, "mean_absolute_difference_as_percent_of_the_mean_size": 5.8, "mean_absolute_difference_in_changes_between_members_as_percent_of_their_mean_size": 6.7}, "r²SCAN-D4 against ωB97M-V": {"on_each_member's_sign": {"agree": 56, "disagree": 0}, "on_each_pair's_order": {"agree": 1457, "disagree": 16, "too_close_to_tell": 67}, "mean_difference": -32.3, "mean_absolute_difference_as_percent_of_the_mean_size": 7.6, "mean_absolute_difference_in_changes_between_members_as_percent_of_their_mean_size": 9.8}, "ωB97M(2) against ωB97M-V": {"on_each_member's_sign": {"agree": 56, "disagree": 0}, "on_each_pair's_order": {"agree": 1481, "disagree": 0, "too_close_to_tell": 59}, "mean_difference": -3.13, "mean_absolute_difference_as_percent_of_the_mean_size": 0.8, "mean_absolute_difference_in_changes_between_members_as_percent_of_their_mean_size": 3.0}, "CCSD(T) against ωB97M-V": {"on_each_member's_sign": {"agree": 56, "disagree": 0}, "on_each_pair's_order": {"agree": 1470, "disagree": 6, "too_close_to_tell": 64}, "mean_difference": -2.55, "mean_absolute_difference_as_percent_of_the_mean_size": 1.2, "mean_absolute_difference_in_changes_between_members_as_percent_of_their_mean_size": 6.0}}}, {"quantity": "the length of the bond that breaks, in Å", "methods_and_checks": ["Relaxed in PBE0-D3(BJ), in the DFT code. On 33 measured gas-phase bond lengths, PBE0-D3(BJ) is off by a mean of 0.009 Å (0.5%), and passes the marks that were set beforehand."], "members": [{"member": "AlHCl2 (X = H)", "PBE0-D3(BJ)": 1.561}, {"member": "AlMeCl2 (X = Me)", "PBE0-D3(BJ)": 1.927}, {"member": "AlEtCl2 (X = Et)", "PBE0-D3(BJ)": 1.938}, {"member": "Al(nPr)Cl2 (X = nPr, propyl)", "PBE0-D3(BJ)": 1.94}, {"member": "Al(iPr)Cl2 (X = iPr, isopropyl)", "PBE0-D3(BJ)": 1.95}, {"member": "Al(nBu)Cl2 (X = nBu, butyl)", "PBE0-D3(BJ)": 1.939}, {"member": "Al(iBu)Cl2 (X = iBu, isobutyl)", "PBE0-D3(BJ)": 1.938}, {"member": "Al(tBu)Cl2 (X = tBu, tert-butyl)", "PBE0-D3(BJ)": 1.959}, {"member": "Al(CH2tBu)Cl2 (X = CH2tBu, neopentyl)", "PBE0-D3(BJ)": 1.941}, {"member": "Al(CH2SiMe3)Cl2 (X = CH2SiMe3, trimethylsilylmethyl)", "PBE0-D3(BJ)": 1.915}, {"member": "Al(CH2Ph)Cl2 (X = CH2Ph, benzyl)", "PBE0-D3(BJ)": 1.941}, {"member": "Al(CF3)Cl2 (X = CF3, trifluoromethyl)", "PBE0-D3(BJ)": 2.014}, {"member": "Al(vinyl)Cl2 (X = vinyl, vinyl)", "PBE0-D3(BJ)": 1.916}, {"member": "AlPhCl2 (X = Ph)", "PBE0-D3(BJ)": 1.918}, {"member": "Al(SiH3)Cl2 (X = SiH3, silyl)", "PBE0-D3(BJ)": 2.43}, {"member": "Al(SiMe3)Cl2 (X = SiMe3, trimethylsilyl)", "PBE0-D3(BJ)": 2.447}, {"member": "Al(SiCl3)Cl2 (X = SiCl3, trichlorosilyl)", "PBE0-D3(BJ)": 2.432}, {"member": "Al(GeH3)Cl2 (X = GeH3, germyl)", "PBE0-D3(BJ)": 2.444}, {"member": "AlFCl2 (X = F)", "PBE0-D3(BJ)": 1.633}, {"member": "AlCl3 (X = Cl)", "PBE0-D3(BJ)": 2.068}, {"member": "AlCl2Br (X = Br)", "PBE0-D3(BJ)": 2.22}, {"member": "AlCl2(NCO) (X = NCO, isocyanato)", "PBE0-D3(BJ)": 1.741}, {"member": "AlCl2(NH2) (X = NH2, amido)", "PBE0-D3(BJ)": 1.746}, {"member": "AlCl2(NHMe) (X = NHMe, methylamido)", "PBE0-D3(BJ)": 1.747}, {"member": "AlCl2(NHEt) (X = NHEt, ethylamido)", "PBE0-D3(BJ)": 1.747}, {"member": "AlCl2(NHiPr) (X = NHiPr, isopropylamido)", "PBE0-D3(BJ)": 1.746}, {"member": "AlCl2(NHtBu) (X = NHtBu, tert-butylamido)", "PBE0-D3(BJ)": 1.749}, {"member": "AlCl2(NMe2) (X = NMe2, dimethylamido)", "PBE0-D3(BJ)": 1.751}, {"member": "AlCl2(NEtMe) (X = NEtMe, ethylmethylamido)", "PBE0-D3(BJ)": 1.752}, {"member": "AlCl2(NEt2) (X = NEt2, diethylamido)", "PBE0-D3(BJ)": 1.752}, {"member": "AlCl2(NiPr2) (X = NiPr2, diisopropylamido)", "PBE0-D3(BJ)": 1.758}, {"member": "AlCl2(NC4H8) (X = NC4H8, pyrrolidino)", "PBE0-D3(BJ)": 1.746}, {"member": "AlCl2(NSi2H6) (X = NSi2H6, disilylamido)", "PBE0-D3(BJ)": 1.767}, {"member": "AlCl2(hmds) (X = hmds, bis(trimethylsilyl)amido)", "PBE0-D3(BJ)": 1.769}, {"member": "AlCl2(OH) (X = OH, hydroxo)", "PBE0-D3(BJ)": 1.676}, {"member": "AlCl2(OMe) (X = OMe, methoxo)", "PBE0-D3(BJ)": 1.665}, {"member": "AlCl2(OEt) (X = OEt, ethoxo)", "PBE0-D3(BJ)": 1.665}, {"member": "AlCl2(OiPr) (X = OiPr, isopropoxo)", "PBE0-D3(BJ)": 1.663}, {"member": "AlCl2(OtBu) (X = OtBu, tert-butoxo)", "PBE0-D3(BJ)": 1.661}, {"member": "AlCl2(OCH2CF3) (X = OCH2CF3, 2,2,2-trifluoroethoxo)", "PBE0-D3(BJ)": 1.719}, {"member": "AlCl2(OPh) (X = OPh, phenoxo)", "PBE0-D3(BJ)": 1.668}, {"member": "AlCl2(OSiH3) (X = OSiH3, siloxo)", "PBE0-D3(BJ)": 1.659}, {"member": "AlCl2(OSiMe3) (X = OSiMe3, trimethylsiloxo)", "PBE0-D3(BJ)": 1.658}, {"member": "AlCl2(SH) (X = SH, sulfanyl)", "PBE0-D3(BJ)": 2.157}, {"member": "AlCl2(SMe) (X = SMe, methanethiolato)", "PBE0-D3(BJ)": 2.15}, {"member": "AlCl2(StBu) (X = StBu, tert-butanethiolato)", "PBE0-D3(BJ)": 2.148}]}]}